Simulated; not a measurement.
{"formula": "NaGdGe2O6", "space_group": "C2/c", "property": "magnetic ground state among collinear orders", "method": {"name": "r²SCAN", "program": "dft", "known_error": "On compounds whose moments are Gd's in our tests, it told rightly whether a magnet has a net moment or is an antiferromagnet in 74 of 88, and gave a net moment to 14 of the 68 antiferromagnets. Its competing phases and elements may have used any of our builds. Put on one zero, their energies agreed within 0.13 meV per atom in nine of ten, but about one magnetic run in fifty ended in another state."}, "notes": ["The moments are spins alone, and a site's is that within a sphere whose radius is about 0.4 of its atom's shortest bond.", "The gap in r²SCAN is typically 20 to 30% too narrow, by our tests."], "caution": "Some of these results are doubtful; see the notes after them.", "structure": {"cell": {"a": 10.56, "b": 9.745, "c": 5.656, "beta": 106.64}, "sites": [["Na", "4e", 0, 0.1829, 0.25], ["Gd", "4e", 0, 0.6116, 0.25], ["Ge", "8f", 0.2085, 0.086, 0.7407], ["O", "8f", 0.1197, 0.4207, 0.1547], ["O", "8f", 0.1375, 0.2435, 0.6558], ["O", "8f", 0.1429, 0.0204, 0.9765]], "relaxed_in": "r²SCAN", "starting_structure": "a calculated one from the Open Quantum Materials Database"}, "values": {"magnetic_order": "antiferromagnetic", "kind_of_order_is_decided_in_this_method": true, "net_moment_μB_per_formula_unit": 0.0, "site_moments_μB": {"Gd": [6.82, -6.82]}, "list_of_orders": [{"order": "the ground state's order (spins opposed in all of the Gd–Gd pairs at 3.57 Å, all at 5.88 Å and 1/3 at 7.19 Å)", "energy_meV_per_magnetic_atom": -1.9}, {"order": "spins opposed in all of the Gd–Gd pairs at 3.57 Å, half at 5.88 Å and half at 7.19 Å", "energy_meV_per_magnetic_atom": -1.9}, {"order": "spins opposed in all of the Gd–Gd pairs at 3.57 Å, none at 5.88 Å and 2/3 at 7.19 Å", "energy_meV_per_magnetic_atom": -1.9}, {"order": "spins opposed in half of the Gd–Gd pairs at 3.57 Å, all at 5.88 Å and 1/3 at 7.19 Å", "energy_meV_per_magnetic_atom": -1.0}, {"order": "parallel spins", "energy_meV_per_magnetic_atom": 0}]}, "ground_state": {"method": "r²SCAN", "program": "dft", "energy_above_hull_meV_per_atom": 20}, "notes_on_the_results": {"notes": ["By their coarse meshes of k-points, the list's energies can be several meV off.", "Spins are opposed in all of the Gd–Gd pairs at 3.57 Å. The spins form alternating (001) layers, 2.7 Å apart.", "This is the lowest state found from ten collinear starts. The list's distances and energies, per Gd, are from rougher runs with fewer k-points, on the structure relaxed from parallel spins. With the full k-points, and relaxed only where that promised a gain, this state lies 1.9 meV per Gd below parallel spins. Relaxing this order promised next to no gain, so its structure is the one to which the parallel start relaxed. The list leaves out further states, from −0.9 up."]}}